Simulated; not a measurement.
{"formula": "CoGa2S4", "space_group": "I-4", "property": "relaxed structure and formation energy", "method": {"name": "r²SCAN", "program": "dft", "known_error": "On compounds other than oxides and halides in our tests, it missed measured formation enthalpies by 0.06 eV per atom and volumes by 1.6% on average. Its competing phases and elements may have used one too. Put on one zero, their energies agreed within 0.13 meV per atom in nine of ten, but about one magnetic run in fifty ended in another state."}, "notes": ["A learned potential took the relaxation's first steps, and DFT finished it. No distortion of lower symmetry was looked for, except any that an order of spins or orbitals brings, so the crystal may be unstable against one.", "The hull is built from a list of measured and predicted phases of these elements, in the same method. Most of those were relaxed by a learned potential and then loosely by DFT, which in a few left the potential's cell as it was.", "In our tests the cohesive energies of 22 transition metals missed by 0.4 eV per atom on average, and a compound carries its elements' errors in proportion.", "A label such as Ga1 counts that element's sites, in the structure's order.", "Our list of phases has no other structure of this formula, so none was compared.", "Its gap is called direct or indirect in the zone of the magnetic cell, which is twice as large as the crystal's primitive cell and folds its bands.", "r²SCAN can choose the wrong magnetic order, or give one to a crystal that really has none."], "caution": "Some of these results are doubtful; see the notes after them.", "values": {"formation_energy_eV_per_atom": -0.743, "energy_above_hull_meV_per_atom": 0, "cohesive_energy_eV_per_atom": 3.92, "band_gap_eV": 1.6, "gap_is_direct": false, "least_direct_gap_eV": 1.76, "density_g_per_cm3": 3.75, "volume_Å3_per_atom": 20.67, "magnetic_order": "antiferromagnetic", "kind_of_order_is_decided_in_this_method": true, "net_moment_μB_per_formula_unit": 0.0, "dimensions_of_bonding": 3, "is_polar": false, "nearest_neighbours_Å": {"Ga–S": 2.28, "Co–S": 2.29}, "neighbours": {"Co": "4 S at 2.29 Å [CoS₄ tetrahedron]", "Ga1": "4 S at 2.29 Å [GaS₄ tetrahedron]", "Ga2": "4 S at 2.28 Å [GaS₄ tetrahedron]", "S": "2 Ga at 2.28 and 2.29 Å and 1 Co at 2.29 Å"}, "shortest_distances_of_other_pairs_Å": {"Co–Ga": 3.7, "Ga–Ga": 3.7}, "lowest_mixture_of_other_formulas": [{"formula": "Ga2S3", "space_group": "Cc", "share_of_atoms": 0.714, "formation_energy_eV_per_atom": -0.813, "structure_is_from": "the Materials Project"}, {"formula": "CoS", "space_group": "F-43m", "share_of_atoms": 0.286, "formation_energy_eV_per_atom": -0.51, "structure_is_from": "our own calculations"}], "energy_above_that_mixture_meV_per_atom": -17}, "structure": {"cell": {"a": 5.275, "c": 10.401}, "sites": [["Co", "2a", 0, 0, 0], ["Ga", "2b", 0, 0, 0.5], ["Ga", "2c", 0, 0.5, 0.25], ["S", "8g", 0.2452, 0.2546, 0.872]], "relaxed_in": "r²SCAN", "before_relaxation": {"source": "a calculated one from the Materials Project", "space_group": "I-4", "cell": {"a": 5.292, "c": 10.514}, "sites": [["Co", "2a", 0, 0, 0], ["Ga", "2b", 0, 0, 0.5], ["Ga", "2c", 0, 0.5, 0.25], ["S", "8g", 0.2404, 0.2519, 0.8732]]}}, "notes_on_the_results": {"notes": ["Through its 4 S, Co shares corners with 8 Ga. Through its 4 S, each Ga shares corners with 4 Co and 4 Ga (Ga–S–Ga 108°).", "The formation energy is relative to ferromagnetic fcc Co (lower in r²SCAN than its usual form), α-Ga and orthorhombic S₈.", "The relaxed crystal is itself among the listed phases, one from the Materials Project, and the Materials Project or the COD lists a sample in its space group.", "Without a U, the gap in r²SCAN of a compound with moments on an open d shell can be several times too narrow."]}, "run_times": {"relaxation_and_ground_state": ["r²SCAN single point, 10 runs: from 5 s (7 atoms, 75 k-points, light settings) to 16 s (7 atoms, 256 k-points, spin-polarised) on 4 vCPUs (AMD EPYC), summing to 98 s.", "r²SCAN single point, 2 runs (14 atoms, spin-polarised): 8 s (64 k-points, light settings) and 20 s (128 k-points) on 16 vCPUs (AMD EPYC).", "r²SCAN relaxation (7 atoms, 75 k-points, spin-polarised, 5 steps): 12 s on 4 vCPUs (AMD EPYC).", "r²SCAN single point with band energies, 3 runs (14 atoms, 128 k-points, spin-polarised): from 29 s (bands at 30 k-points) to 40 s (bands at 79 k-points) on 16 vCPUs (AMD EPYC), summing to 1.8 min.", "Together these used 44 vCPU-minutes."]}}